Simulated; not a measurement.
{"material": "amorphous Ta₅₄Ti₃₆Hf₁₀ oxide", "nominal_atomic_percent": {"Hf": 3.06, "O": 69.42, "Ta": 16.51, "Ti": 11.01}, "how_its_cells_were_made": "The learned potential PET-MAD-S 1.6 cooled 6 melts of about 99 atoms (starting temperature 3700 to 4300 K) at 81 to 95 K/ps, with its pressure corrected to DFT's, to 45% of their starting temperature, and then to 300 K in a few ps. VASP, in r²SCAN+rVV10 without spin, then relaxed each glass's atoms and volume at 0 K. Springs kept the hot anions from pairing. So fast a quench leaves more disorder than a real glass has, and the composition may really crystallise or unmix.", "cell": "Number 2 of 6. One cell's values scatter about the glass's.", "atoms_in_the_cell": {"Hf": 3, "O": 68, "Ta": 16, "Ti": 11}, "structure": {"method": "A learned potential's quench, last relaxed in r²SCAN+rVV10 by our DFT code.", "cubic_cell_side_angstrom": 10.828, "positions_angstrom": {"Hf": [[9.39, 4.73, 7.72], [10.7, 10.08, 2.1], [7.27, 7.43, 7.51]], "O": [[6.63, 9.84, 4.09], [5.06, 10.47, 9.37], [5.83, 1.64, 7.09], [9.01, 6.56, 6.73], [7.83, 7.24, 0.52], [4.94, 7.4, 7.06], [3.2, 9.98, 7.14], [6.2, 9.59, 7.05], [10.19, 7.67, 10.3], [4.7, 3.84, 5.31], [1.38, 8.89, 0.81], [1.8, 9.77, 3.23], [10.29, 8.19, 2.71], [0.39, 9.56, 9.16], [8.9, 0.46, 8.95], [0.24, 0.46, 7.37], [3.84, 1.9, 3.49], [2.22, 2.42, 7.08], [6.47, 1.75, 4.41], [10.39, 5.07, 9.48], [5.11, 6.4, 4.56], [6.49, 0.53, 1.74], [8.91, 10.52, 3.18], [10.69, 0.29, 0.34], [1.99, 0.6, 5.16], [1.68, 4.39, 1.76], [8.97, 2.67, 3.0], [8.38, 8.7, 8.63], [4.74, 4.48, 7.85], [6.55, 7.87, 2.53], [4.53, 10.71, 5.22], [3.62, 4.46, 0.02], [8.08, 3.02, 7.69], [3.98, 8.68, 3.74], [1.82, 8.34, 5.64], [5.93, 5.45, 0.58], [1.93, 1.46, 1.69], [1.84, 6.26, 10.56], [2.79, 5.81, 6.01], [4.12, 7.31, 1.2], [0.52, 4.94, 6.86], [8.39, 4.43, 0.57], [0.99, 7.21, 7.95], [10.25, 2.04, 5.54], [8.84, 9.62, 0.88], [8.32, 0.56, 5.91], [6.35, 3.19, 1.93], [6.89, 4.51, 3.97], [8.01, 5.88, 8.91], [4.52, 1.91, 0.47], [4.26, 4.48, 2.64], [8.87, 5.7, 3.2], [2.33, 0.75, 9.37], [1.96, 6.85, 2.56], [9.13, 4.31, 5.66], [6.73, 5.33, 6.55], [3.72, 10.09, 1.23], [0.79, 2.95, 10.39], [0.1, 0.9, 3.36], [6.15, 3.14, 9.62], [6.21, 9.29, 0.6], [1.44, 3.3, 4.43], [3.14, 8.43, 9.33], [10.49, 2.91, 7.83], [7.3, 7.58, 5.35], [0.13, 6.35, 4.68], [10.46, 5.69, 1.16], [5.83, 7.71, 9.33]], "Ta": [[5.29, 3.11, 3.72], [4.57, 9.03, 8.21], [5.95, 7.3, 0.36], [4.62, 5.55, 6.28], [7.32, 9.78, 2.25], [1.94, 1.76, 3.59], [5.08, 0.15, 0.39], [6.25, 0.31, 5.77], [9.47, 9.64, 9.82], [8.0, 4.09, 2.36], [8.13, 5.7, 5.08], [2.78, 8.53, 2.02], [9.36, 1.42, 7.39], [2.86, 9.72, 5.0], [9.06, 6.07, 10.55], [1.31, 7.89, 9.62]], "Ti": [[10.83, 6.55, 2.88], [3.17, 5.39, 1.59], [1.33, 1.34, 10.81], [5.82, 7.98, 4.19], [9.28, 1.29, 4.2], [6.17, 3.29, 7.85], [1.19, 6.63, 6.17], [0.84, 3.25, 6.28], [5.21, 3.67, 0.28], [2.0, 0.68, 7.61], [0.9, 4.7, 0.11]]}}, "density": {"method": "The volume that VASP's r²SCAN+rVV10 gave after the learned potential's quench.", "known_error": "It was 4% from the measured density (root mean square) in 45 oxide glasses and dense films.", "g_per_cm3": 6.6}, "thermal_conductivity": {"method": "Calculated by the harmonic theory of Allen and Feldman, in r²SCAN+rVV10 without spin, by our plane-wave PAW DFT code. That relaxed the cell's atoms again at its volume, to 0.003 eV/Å, and found its force constants by perturbation theory, at 500 eV and Γ. They were interpolated to 4×4×4 wavevectors, with the long-ranged forces of the Born charges. A mode's diffusivity sums its couplings to the others by the heat flux, and we gave that sum's delta function a Gaussian's standard deviation of 1.2 meV, which is four spacings of the lower half of the modes. The modes have Bose–Einstein statistics, and the structure is frozen at every temperature. Anharmonicity, the long free paths of sound waves, any electrons' heat and a film's interfaces are left out.", "known_error": "It usually reads low, and it failed its check on films. For about 55 bulk oxide glasses at room temperature, it gave a median 0.8 of the measured value, and 0.65 to 1.1 for eight in ten. About a quarter of those were measured as diffusivities, which we multiplied by our own heat capacities. For 19 oxide and nitride films the median was 0.8 too, but that range was 0.5 to 1.6, and it predicted the changes between one laboratory's films no better than assuming none. In–Zn and In–Ga–Zn oxides read 0.45 to 0.75, and no oxide of Hf or Zr could be checked. Other temperatures are nearly unchecked, and the cold values can be much lower still, as Si₃N₄'s was at 100 K.", "cautions": ["Some of these results are doubtful; see the notes after them."], "at_300_k_w_per_m_k": 0.797, "along_x_y_and_z_at_300_k_w_per_m_k": [0.768, 0.801, 0.821], "by_temperature_w_per_m_k": {"100 K": 0.392, "150 K": 0.543, "200 K": 0.655, "250 K": 0.737, "300 K": 0.797, "400 K": 0.875, "500 K": 0.921, "600 K": 0.949}, "notes_on_the_results": {"cautions": ["In this cell, some interpolated modes away from Γ are imaginary, and are left out."]}}, "dielectric_response": {"method": "Perturbation theory in r²SCAN+rVV10 by our DFT code, on a shifted 2×2×2 mesh, with the ions' part from the harmonic modes at Γ. One soft mode can dominate that part in a cell.", "known_error": "These weren't themselves checked against measurements. In 356 oxide cells both constants were a median 2% above those of a method in VASP, whose static constant erred by about 25% against measured oxides. That one was 1.6 to 1.8 times too high for five of nine films with much La or Zr, and only 0.4 to 0.6 of the four highest measured constants, those of Nb₂O₅, SrTa₂O₆, LaLuO₃ and a bismuth borate.", "electronic_dielectric_constant": 4.71, "static_dielectric_constant": 26.0, "mean_born_charges_e": {"Hf": 5.23, "O": -2.6, "Ta": 6.5, "Ti": 5.21}}, "run_times": ["r²SCAN+rVV10 relaxation, perturbation theory with a field and Allen–Feldman sums in our DFT code (98 atoms): 592 s on 16 vCPUs (AMD EPYC)."]}